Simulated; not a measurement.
{"formula": "Tl6BrCl5", "space_group": "C2/m", "property": "electric field gradients and quadrupole couplings", "method": {"name": "r²SCAN+rVV10", "program": "dft", "known_error": "In our tests on 74 crystals, 83 quadrupole couplings of various elements lay typically 10% from the measured ones, and within 25% four times in five, though small ones can be far off."}, "notes": ["The gradients are for atoms at rest. Vzz is the tensor's principal value of largest size. A coupling is the size of eQVzz/h, for the isotope's tabulated quadrupole moment Q (Stone, IAEA, INDC(NDS)-0833, 2021). A site's number counts its element's sites in the structure's order.", "Spin–orbit coupling is left out, which can move the gradients at and beside Tl. In our tests it moved some heavy elements' by next to nothing, and Bi's in Bi₂Se₃ by over half.", "We haven't compared a gradient at Tl1 and Tl2 with measurement, so the known error doesn't cover it.", "The remaining notes are on the crystal's structure and ground state.", "Without spin–orbit coupling, the gap in r²SCAN+rVV10 of a halide of Tl or Pb is typically about 10% too narrow.", "With spin–orbit coupling a gap in r²SCAN+rVV10 is usually too narrow, so it needn't be nearer the real one than the gap without."], "caution": "Some of these results are doubtful; see the notes after them.", "values": {"sites": {"Tl1": {"Vzz_1e21_V_per_m2": -2.54, "asymmetry": 0.07}, "Tl2": {"Vzz_1e21_V_per_m2": 1.6, "asymmetry": 0.52}, "Br": {"Vzz_1e21_V_per_m2": -0.7, "asymmetry": 0.53, "isotope": "79Br", "quadrupole_coupling_size_MHz": 5.23, "highest_NQR_line_MHz": 2.73}, "Cl1": {"Vzz_1e21_V_per_m2": -0.48, "asymmetry": 0.26, "Vzz_axis": "at 78° to its shortest bond (to Tl)", "isotope": "35Cl", "quadrupole_coupling_size_MHz": 0.943, "highest_NQR_line_MHz": 0.477}, "Cl2": {"Vzz_1e21_V_per_m2": 0.31, "asymmetry": 0.02, "Vzz_axis": "along c", "isotope": "35Cl", "quadrupole_coupling_size_MHz": 0.604, "highest_NQR_line_MHz": 0.302}, "Cl3": {"Vzz_1e21_V_per_m2": 0.198, "asymmetry": 0.97, "isotope": "35Cl", "quadrupole_coupling_size_MHz": 0.392, "highest_NQR_line_MHz": 0.225}}}, "structure": {"cell": {"a": 7.804, "b": 13.665, "c": 7.838, "beta": 109.86}, "sites": [["Tl", "4i", 0.2609, 0, 0.7507], ["Tl", "8j", 0.2425, 0.3292, 0.7432], ["Br", "2a", 0, 0, 0], ["Cl", "2d", 0, 0.5, 0.5], ["Cl", "4g", 0, 0.3278, 0], ["Cl", "4h", 0, 0.1583, 0.5]], "relaxed_in": "r²SCAN+rVV10", "starting_structure": "a calculated one from the Alexandria database"}, "ground_state": {"method": "r²SCAN+rVV10", "program": "dft", "energy_above_hull_meV_per_atom": 39, "magnetic_order": "none"}, "notes_on_the_results": {"notes": ["By Löwdin's projections, Cl1's p orbital along the axis of Vzz holds 1.82 electrons, and the two across it 1.81 each on average; Cl2's p orbital along the axis of Vzz holds 1.81 electrons, and the two across it 1.82 each on average; Cl3's p orbital along the axis of Vzz holds 1.81 electrons, and the two across it 1.81 each on average. These counts move charge from anions to cations, so they compare only between sites with like neighbours, and to about 0.03 electron. In our tests an imbalance of under 0.2 electron followed the gradient poorly.", "Where the asymmetry is near 1, Vzz's sign and axis say little."]}, "run_times": {"this_property": ["r²SCAN+rVV10 single point with electric field gradients (12 atoms, 108 k-points): 7 s on 16 vCPUs (AMD EPYC).", "r²SCAN+rVV10 single point (12 atoms, 108 k-points): 15 s on 16 vCPUs (AMD EPYC).", "Together these used 5.9 vCPU-minutes."]}}